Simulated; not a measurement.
{"material": "amorphous Ta₅₉Y₂₂La₁₉ oxide", "nominal_atomic_percent": {"La": 6.15, "O": 67.64, "Ta": 19.09, "Y": 7.12}, "how_its_cells_were_made": "The learned potential PET-MAD-S 1.6 cooled 6 melts of about 99 atoms (starting temperature 3900 to 4400 K) at 86 to 98 K/ps, with its pressure corrected to DFT's, to 45% of their starting temperature, and then to 300 K in a few ps. VASP, in r²SCAN+rVV10 without spin, then relaxed each glass's atoms and volume at 0 K. Springs kept the hot anions from pairing. So fast a quench leaves more disorder than a real glass has, and the composition may really crystallise or unmix.", "cell": "Number 4 of 6. One cell's values scatter about the glass's.", "atoms_in_the_cell": {"La": 6, "O": 67, "Ta": 19, "Y": 7}, "structure": {"method": "A learned potential's quench, last relaxed in r²SCAN+rVV10 by our DFT code.", "cubic_cell_side_angstrom": 11.083, "positions_angstrom": {"La": [[2.91, 6.54, 8.13], [8.86, 9.38, 1.13], [5.49, 9.52, 10.28], [3.67, 5.31, 4.53], [8.45, 1.46, 9.48], [7.48, 5.36, 10.65]], "O": [[6.06, 0.96, 9.59], [3.86, 10.37, 8.94], [5.95, 10.32, 4.13], [2.46, 7.45, 5.61], [1.24, 1.92, 2.0], [9.5, 4.49, 6.41], [2.17, 9.52, 3.11], [6.54, 1.66, 2.98], [4.07, 7.71, 3.39], [5.23, 7.58, 8.69], [1.82, 0.89, 7.66], [9.27, 10.14, 6.71], [7.64, 8.32, 7.12], [5.24, 8.21, 5.86], [7.18, 8.11, 3.33], [0.42, 4.46, 8.45], [10.73, 10.01, 8.87], [9.54, 7.3, 5.29], [7.09, 2.57, 0.43], [7.38, 5.67, 8.08], [0.48, 2.81, 5.58], [6.67, 7.49, 0.58], [6.63, 3.51, 5.67], [1.71, 8.35, 8.71], [2.76, 5.4, 10.04], [9.74, 2.25, 1.76], [4.16, 0.09, 6.3], [1.74, 6.86, 1.58], [7.87, 4.55, 1.93], [9.32, 9.83, 3.58], [0.22, 7.77, 3.35], [2.49, 4.44, 2.59], [7.55, 0.93, 5.59], [11.05, 8.25, 0.11], [9.64, 1.74, 7.19], [9.58, 0.32, 0.04], [4.75, 2.46, 7.26], [9.87, 5.81, 10.95], [9.5, 7.29, 8.49], [0.23, 0.57, 4.33], [0.86, 4.77, 0.59], [3.96, 0.48, 3.44], [9.01, 3.76, 9.85], [0.1, 2.41, 10.4], [4.98, 5.49, 6.86], [2.73, 9.0, 0.1], [6.91, 10.59, 1.12], [4.18, 3.73, 0.71], [8.85, 3.02, 4.1], [9.17, 7.22, 1.88], [3.6, 2.07, 9.59], [5.94, 5.77, 3.09], [0.58, 9.31, 5.48], [10.35, 5.16, 2.76], [0.12, 6.41, 6.88], [0.06, 10.43, 1.77], [4.13, 6.68, 1.09], [1.36, 0.08, 10.63], [7.92, 9.72, 9.59], [4.77, 9.3, 1.66], [4.67, 1.1, 0.98], [4.1, 3.13, 4.28], [7.39, 6.22, 5.69], [2.5, 4.62, 6.71], [7.56, 2.89, 7.79], [5.76, 3.91, 9.47], [0.88, 5.35, 4.74]], "Ta": [[3.59, 0.84, 8.02], [5.78, 7.42, 2.3], [0.12, 9.97, 3.6], [10.81, 4.23, 10.14], [0.17, 1.01, 0.66], [8.99, 6.25, 6.87], [8.39, 2.54, 5.99], [0.59, 7.33, 5.2], [9.13, 9.14, 8.3], [7.97, 2.74, 2.15], [5.96, 3.88, 7.51], [6.09, 7.14, 7.07], [10.83, 6.43, 1.48], [0.68, 4.43, 6.47], [5.16, 2.3, 10.57], [5.59, 11.07, 2.39], [2.92, 8.35, 1.86], [1.07, 9.3, 10.11], [2.91, 5.21, 0.8]], "Y": [[3.76, 9.52, 4.88], [8.29, 6.04, 3.61], [0.06, 3.21, 3.42], [3.35, 2.37, 2.41], [5.35, 1.58, 5.12], [7.78, 9.53, 5.1], [0.08, 0.35, 6.55]]}}, "density": {"method": "The volume that VASP's r²SCAN+rVV10 gave after the learned potential's quench.", "known_error": "It was 4% from the measured density (root mean square) in 45 oxide glasses and dense films.", "g_per_cm3": 7.28}, "thermal_conductivity": {"method": "Calculated by the harmonic theory of Allen and Feldman, in r²SCAN+rVV10 without spin, by our plane-wave PAW DFT code. That relaxed the cell's atoms again at its volume, to 0.003 eV/Å, and found its force constants by perturbation theory, at 500 eV and Γ. They were interpolated to 4×4×4 wavevectors, with the long-ranged forces of the Born charges. A mode's diffusivity sums its couplings to the others by the heat flux, and we gave that sum's delta function a Gaussian's standard deviation of 1 meV, which is four spacings of the lower half of the modes. The modes have Bose–Einstein statistics, and the structure is frozen at every temperature. Anharmonicity, the long free paths of sound waves, any electrons' heat and a film's interfaces are left out.", "known_error": "It usually reads low, and it failed its check on films. For about 55 bulk oxide glasses at room temperature, it gave a median 0.8 of the measured value, and 0.65 to 1.1 for eight in ten. About a quarter of those were measured as diffusivities, which we multiplied by our own heat capacities. For 19 oxide and nitride films the median was 0.8 too, but that range was 0.5 to 1.6, and it predicted the changes between one laboratory's films no better than assuming none. In–Zn and In–Ga–Zn oxides read 0.45 to 0.75, and no oxide of Hf or Zr could be checked. Other temperatures are nearly unchecked, and the cold values can be much lower still, as Si₃N₄'s was at 100 K.", "cautions": ["Some of these results are doubtful; see the notes after them."], "at_300_k_w_per_m_k": 0.725, "along_x_y_and_z_at_300_k_w_per_m_k": [0.728, 0.709, 0.737], "by_temperature_w_per_m_k": {"100 K": 0.395, "150 K": 0.52, "200 K": 0.611, "250 K": 0.677, "300 K": 0.725, "400 K": 0.786, "500 K": 0.82, "600 K": 0.841}, "notes_on_the_results": {"cautions": ["In this cell, some interpolated modes away from Γ are imaginary, and are left out."]}}, "dielectric_response": {"method": "Perturbation theory in r²SCAN+rVV10 by our DFT code, on a shifted 2×2×2 mesh, with the ions' part from the harmonic modes at Γ. One soft mode can dominate that part in a cell.", "known_error": "These weren't themselves checked against measurements. In 356 oxide cells both constants were a median 2% above those of a method in VASP, whose static constant erred by about 25% against measured oxides. That one was 1.6 to 1.8 times too high for five of nine films with much La or Zr, and only 0.4 to 0.6 of the four highest measured constants, those of Nb₂O₅, SrTa₂O₆, LaLuO₃ and a bismuth borate.", "electronic_dielectric_constant": 4.2, "static_dielectric_constant": 24.5, "mean_born_charges_e": {"La": 4.39, "O": -2.43, "Ta": 5.69, "Y": 4.03}}, "run_times": ["r²SCAN+rVV10 relaxation, perturbation theory with a field and Allen–Feldman sums in our DFT code (99 atoms): 480 s on 16 vCPUs (AMD EPYC)."]}